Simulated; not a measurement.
{"formula": "Ba6Cu11F34", "space_group": "P-1", "property": "altermagnetism and spin splitting", "method": {"name": "r²SCAN+U (U = 3 eV on Cu)", "program": "dft", "known_error": "Its classing of a given order agreed with a second analysis for all 137 antiferromagnets in our tests, so it is as sure as the calculated order and structure."}, "notes": ["The remaining notes are on the crystal's structure and ground state.", "In our tests on five chlorides and bromides, the gap in r²SCAN with a U was up to 1.5 eV too narrow. We have tested no fluoride, whose gap may be several eV too narrow.", "r²SCAN+U can choose the wrong magnetic order, or give one to a crystal that really has none."], "values": {"is_altermagnet": false, "largest_spin_moment_within_a_sphere_μB": 0.8}, "structure": {"cell": {"a": 7.455, "b": 9.992, "c": 10.24, "alpha": 83.01, "beta": 73.76, "gamma": 70.32}, "sites": [["Ba", "2i", 0.2058, 0.6368, 0.8495], ["Ba", "2i", 0.3253, 0.3465, 0.5264], ["Ba", "2i", 0.3627, 0.0926, 0.2177], ["Cu", "1a", 0, 0, 0], ["Cu", "2i", 0.1008, 0.7484, 0.5216], ["Cu", "2i", 0.1882, 0.4848, 0.2061], ["Cu", "2i", 0.1869, 0.0096, 0.683], ["Cu", "2i", 0.2639, 0.256, 0.8815], ["Cu", "2i", 0.3004, 0.7451, 0.2222], ["F", "2i", 0.0521, 0.8745, 0.199], ["F", "2i", 0.0543, 0.8713, 0.6711], ["F", "2i", 0.0734, 0.3477, 0.3016], ["F", "2i", 0.0775, 0.397, 0.7937], ["F", "2i", 0.1098, 0.1363, 0.0376], ["F", "2i", 0.1211, 0.6015, 0.403], ["F", "2i", 0.1507, 0.1457, 0.5082], ["F", "2i", 0.1881, 0.3896, 0.0196], ["F", "2i", 0.2427, 0.8967, 0.8807], ["F", "2i", 0.2788, 0.8567, 0.3642], ["F", "2i", 0.3011, 0.6195, 0.0939], ["F", "2i", 0.3272, 0.1364, 0.7311], ["F", "2i", 0.3254, 0.6185, 0.5743], ["F", "2i", 0.4281, 0.358, 0.2366], ["F", "2i", 0.4357, 0.8874, 0.604], ["F", "2i", 0.4593, 0.3826, 0.7458], ["F", "2i", 0.5021, 0.1415, 0.9326]], "relaxed_in": "r²SCAN+U (U = 3 eV on Cu)", "starting_structure": "a measured one from the Crystallography Open Database"}, "ground_state": {"method": "r²SCAN+U", "program": "dft", "energy_above_hull_meV_per_atom": 0, "magnetic_order": "antiferromagnetic"}, "notes_on_the_results": {"notes": ["In the calculated order, spins are opposed in all of the Cu2–Cu6 pairs at 3.01 Å and in all of the Cu3–Cu6 pairs at 3.02 Å. An element's sites are numbered as they come in the structure. The real crystal's pattern can be another.", "It isn't an altermagnet, since a translation takes one spin's atoms to the other's, which makes the two spins' bands the same at every k-point. None of the orders that were searched is one."]}}